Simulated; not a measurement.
{"formula": "Ag3MnO4", "space_group": "C2/c", "property": "magnetic ordering temperature, exchange couplings and magnons", "method": {"name": "r²SCAN+U (U = 1.7 eV on Mn) fit to collinear orders' energies, with a classical Monte Carlo", "program": "The DFT code and UppASD 6.0.2", "known_error": "On oxides and fluorides with a U it was mostly too low, and came within a quarter of the measured ordering temperature for 7 of 9 in our first test but only 1 of 11 in a second, where it gave 0.1 to 2 times the measured one, and it was far too high for a ferromagnetic iodide."}, "notes": ["These values belong to the calculated collinear order, which may well not be the real one, and another order would have others.", "The couplings are from the energies of collinear orders, with the relaxed crystal held. 15 runs were made, in cells of up to 32 atoms. The k-meshes have 45 to 100 points.", "The model leaves out anisotropy, which can hold a collinear order against a small gain.", "The Curie–Weiss temperature is much rougher than an ordering temperature, and can have the wrong sign where couplings compete.", "A coupling's neighbours are the number of such pairs that an atom of its first site has, on average.", "With the same couplings, quantum spins S would have mean-field and Curie–Weiss temperatures (S + 1)/S times as large as these classical ones.", "With a U the couplings and magnons may still be too strong. Classical spins order too low, which can hide that in the temperature.", "The remaining notes are on the crystal's structure and ground state.", "In our tests on oxides, the gap in r²SCAN with a U missed measured ones by 0.5 eV on average, and was about as often too wide as too narrow.", "r²SCAN+U can choose the wrong magnetic order, or give one to a crystal that really has none."], "caution": "Some of these results are doubtful; see the notes after them.", "structure": {"cell": {"a": 10.216, "b": 4.908, "c": 10.24, "beta": 117.31}, "sites": [["Ag", "4a", 0, 0, 0], ["Ag", "8f", 0.2339, 0.451, 0.0924], ["Mn", "4e", 0, 0.5231, 0.25], ["O", "8f", 0.0889, 0.3128, 0.399], ["O", "8f", 0.1236, 0.2866, 0.72]], "relaxed_in": "r²SCAN+U (U = 1.7 eV on Mn)", "starting_structure": "a guess, made by putting other elements into another crystal's structure, and relaxing or resizing it with learned potentials"}, "values": {"curie_temperature_K": null, "mean_field_temperature_K": null, "curie_weiss_temperature_K": 16, "model_keeps_the_order": false, "magnon_bandwidth_meV": null, "mean_spins_with_what_they_induce_μB": {"Mn": 2.0}, "chief_couplings": [{"pair": "Mn–Mn", "distance_Å": 4.91, "neighbours": 2, "J_meV": -0.91}, {"pair": "Mn–Mn", "distance_Å": 5.13, "neighbours": 2, "J_meV": 0.59}, {"pair": "Mn–Mn", "distance_Å": 5.67, "neighbours": 4, "J_meV": 0.39}, {"pair": "Mn–Mn", "distance_Å": 5.77, "neighbours": 2, "J_meV": 0.33}, {"pair": "Mn–Mn", "distance_Å": 5.96, "neighbours": 2, "J_meV": 1.52}, {"pair": "Mn–Mn", "distance_Å": 6.94, "neighbours": 2, "J_meV": -0.29}]}, "ground_state": {"method": "r²SCAN+U", "program": "dft", "energy_above_hull_meV_per_atom": 128, "magnetic_order": "ferromagnetic", "kind_of_order_is_decided_in_this_method": false}, "notes_on_the_results": {"notes": ["They are fitted to E = −Σ J e·e over pairs of unit vectors, so a positive J favours parallel spins. There are 6 couplings, out to 6.9 Å, which take in those of longer bonds. The fit misses the energies by 0.13 meV per spin, where those energies span 5.4 meV per spin. So large a misfit could hide weak couplings that matter, so the results are rough.", "All of one atom's couplings add up to: Mn +4.03 meV.", "Cooled in UppASD, the model ends in a spiral with a period of about 14 Å, 0.93 meV per spin below this order. That gain is 31.5% of the cooled state's energy. In that state the Mn–Mn pairs at 4.91 Å that are parallel in this order have a mean cosine of −0.60, and the Mn–Mn pairs at 6.94 Å that are parallel in this order have a mean cosine of −0.97.", "In a classical Monte Carlo (UppASD) the cooled state orders at 14 K, against 23 K in mean field. Since that state isn't the collinear order that was calculated, neither of its temperatures is given as a value.", "The remaining notes are on the crystal's structure and ground state.", "The magnetic order is undecided, since the lowest states are too close to rank with confidence.", "The gap depends on the order: in r²SCAN+U and on the same k-points, another state, with opposed spins and no net moment, has a gap that is 0.36 eV wider."]}, "run_times": {"this_property": ["r²SCAN+U single point, 15 runs (spin-polarised): from 10 s (16 atoms, 100 k-points) to 40 s (32 atoms, 48 k-points) on 16 vCPUs (AMD EPYC), summing to 7.5 min.", "UppASD, classical Heisenberg Monte Carlo temperature scan with the model's ground state (2 spins and 14 couplings per cell, supercells of some thousands of spins): 32 s on 16 vCPUs (AMD EPYC).", "Together these used 2.1 vCPU-hours."]}}